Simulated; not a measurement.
{"formula": "Cs3KPo2", "space_group": "P-4m2", "property": "refractive index and optical absorption", "method": {"name": "r²SCAN with spin–orbit coupling, by independent particles, with the shift that would give HSE06's gap without the coupling, and without excitons, local fields or phonons", "program": "dft", "known_error": "In our tests it missed 15 measured gaps of compounds of Tl, Pb or Bi by 0.4 eV on average, mostly too low, and eight refractive indices were 4% too high."}, "notes": ["Each transition is smeared by 0.1 eV, which limits how well an onset is placed.", "The remaining notes are on the crystal's structure and ground state.", "Nearly all the compounds of Po from which the hull is built are copies of like elements' compounds, so a missing competing phase is likelier than usual.", "Without spin–orbit coupling, the gap in r²SCAN+rVV10 of a compound of Pb, Bi or Po can be far wider than the real one, as it is in PbTe and Bi₂Te₃.", "With spin–orbit coupling a gap in r²SCAN+rVV10 is usually too narrow, so it needn't be nearer the real one than the gap without."], "caution": "Some of these results are doubtful; see the notes after them.", "values": {"refractive_index_at_long_wavelengths": 2.03, "electronic_permittivity": 4.1, "refractive_index_at_589_nm": 2.39, "birefringence_at_long_wavelengths": 0.001, "birefringence_at_589_nm": 0.004, "abbe_number": null, "onset_of_direct_absorption_at_1_per_μm_eV": 2.01, "onset_above_band_gap_eV": 0.41, "onset_of_direct_absorption_at_10_per_μm_eV": 2.73, "direct_absorption_at_589_nm_per_μm": 2.6, "efficiency_of_an_ideal_solar_cell_0.5_μm_thick_by_direct_absorption_percent": 17.6}, "structure": {"cell": {"a": 6.284, "c": 8.876}, "sites": [["Cs", "1a", 0, 0, 0], ["Cs", "1b", 0.5, 0.5, 0], ["Cs", "1c", 0.5, 0.5, 0.5], ["K", "1d", 0, 0, 0.5], ["Po", "2g", 0, 0.5, 0.261]], "relaxed_in": "r²SCAN+rVV10", "starting_structure": "a guess, made by putting other elements into another crystal's structure, with its cell estimated from like compounds, by learned potentials and a fit to DFT's volumes"}, "ground_state": {"method": "r²SCAN+rVV10", "program": "dft", "energy_above_hull_meV_per_atom": 56, "magnetic_order": "none"}, "notes_on_the_results": {"notes": ["Every transition is moved up by 0.31 eV, which without the coupling would make the least direct gap 2.17 eV, as in HSE06. The coupling narrows r²SCAN's least direct gap by 0.52 eV, to 1.35 eV, which the shift makes 1.65 eV. It narrows r²SCAN's band gap by 0.46 eV, and the same change turns the 2.06 eV in HSE06 into 1.60 eV.", "Direct absorption that is under 1 per μm, but can still matter in a thick piece, begins at the least direct gap of 1.65 eV. The absorption at 589 nm is rough: near that height above the edge, a sum on this k-mesh without the coupling can give over three times the converged absorption. The absorption that is given below without the coupling is the converged one.", "Up to 9 eV, the mean ε₂, smoothed by 0.1 eV, has peaks of 5.0 at 3.2 eV, 5.3 at 4.1 eV and 3.7 at 6.0 eV.", "Light of 589 nm lies above the direct gap, so the index there is the real part of a complex one, which we haven't tested and which can change fast with the wavelength. The mean index rises by 0.1531 from 656 to 486 nm, for an Abbe number of 9.1, which doesn't count, since the crystal absorbs at or near those wavelengths.", "Sunlight (AM1.5G) offers 25.3 mA/cm² above the band gap of 1.60 eV, of which a film 500 nm thick on a mirror, with no reflection at its front, absorbs 14.8. With only the radiative loss of a perfect absorber with that gap, a film's efficiency would be 17.6%.", "Without the coupling, by the same functional and shift, absorption would reach 1 per μm at 2.51 eV, which is 0.45 eV above its band gap of 2.06 eV; the index at 589 nm would be 2.16; a film's efficiency would be 10.1%."]}, "run_times": {"this_property": ["r²SCAN single point, 2 runs (6 atoms): 9 s (36 k-points) and 25 s (108 k-points) on 4 vCPUs (Intel Xeon).", "r²SCAN single point with band energies, 2 runs (6 atoms, 36 k-points): 22 s (bands at 13 k-points) and 39 s (bands at 42 k-points) on 4 vCPUs (Intel Xeon).", "HSE06 single point (6 atoms, 32 k-points): 23 s on 16 vCPUs (Intel Xeon).", "r²SCAN+SOC single point with band energies (6 atoms, 36 k-points, with a search for the band edges over many further k-points): 1.8 min on 16 vCPUs (Intel Xeon).", "r²SCAN+SOC single point with independent-particle optics (6 atoms, 64 k-points, 4,096-point k-mesh for the optics, 112 empty bands): 28 min on 32 vCPUs (Intel Xeon).", "r²SCAN single point with independent-particle optics (6 atoms, 64 k-points, 4,096-point k-mesh for the optics, 56 empty bands): 4.6 min on 16 vCPUs (Intel Xeon).", "r²SCAN single point with independent-particle optics (6 atoms, 64 k-points, 56 empty bands, k·p interpolation between the k-points): 3.0 min on 4 vCPUs (Intel Xeon).", "Together these used 17 vCPU-hours."]}}